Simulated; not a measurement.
{"fragment": "CH2CHCHC", "formula": "C4H4", "face": "CsCl-type RuSi(110)", "about": "Part of a network of reactions for the thermal atomic layer deposition of RuSi on itself. The slab was cut from the crystal at rev-vdW-DF2's lattice (a = 2.931 Å), and is 6.3 Å thick, with its lowest 50% of atoms held and Ru and Si outermost. In rev-vdW-DF2 it had the lowest surface energy of 8 endings of 5 low-index faces that aren't polar, each in its smallest cell, at chemical potentials midway between those of the film's equilibria with its two neighbouring solids. In rev-vdW-DF2's tests of this slab with Cl, CO and an adatom, a finer k-mesh than the energies' moved an energy of adsorption by up to 0.03 eV (1.5%), a wider cell (where the site was the same) by 0.02 eV (1.1%), and more held layers by 0.04 eV (2.2%), where the percentages are of those energies' mean size. The film is taken to be this form of the crystal, though it may grow in another, or be amorphous.", "method": "Plane-wave PAW DFT. rev-vdW-DF2 made the structures and vibrations, from starts that learned potentials proposed, and r²SCAN+rVV10, optB88-vdW and RPBE are single points on those structures. optB88-vdW is close kin to rev-vdW-DF2, so their agreement shows little, and RPBE has no dispersion, so it binds large fragments too weakly. A star marks what is adsorbed. Each fragment is alone in its cell on a clean face, where a film that grows is crowded and rough. Energies are electronic, with no zero-point energy unless they say so. The slab is Ru32Si32, with its lowest 32 atoms held, in a cell of 0.97 nm² by 25 Å, with a dipole correction. Its k-mesh is 2×2 shifted for structures and 3×3 for energies, which are extrapolated from a Gaussian smearing of 0.2 eV. Each energy had a search for lower electronic states. rev-vdW-DF2's also tested for a magnet, and the other methods have spin only where it found one. Free molecules and solids were relaxed in rev-vdW-DF2 too, in cells and meshes of their own, and each method has one cutoff for them and the slab. Atoms count as bonded within 1.22 times the sum of their covalent radii plus 0.1 Å, and hollows of different stacking aren't told apart. Wavenumbers are with the slab held still, so by the reduced mass the stretch of a bond to one of its atoms is too low, by up to about half where that atom is much the lighter.", "search": "The learned potential PET-MAD relaxed 112 starts, which were made by docking it at random sites. It then tried 64 changes to the lowest. Another learned potential relaxed 144 more starts. DFT relaxed 5 of the proposed structures.", "known_errors": ["Against 9 binding energies of H, O and small molecules on Ru, Rh and Ir, derived from measurements, the mean absolute error was 0.33 eV (29% of the mean size) in rev-vdW-DF2, 0.49 (43%) in r²SCAN+rVV10, 0.33 (29%) in optB88-vdW and 0.29 (25%) in RPBE. In rev-vdW-DF2, all of them were too strong. RPBE's error is mostly that of NH₃ and two alkanes, which it binds too weakly or not at all. In rev-vdW-DF2, 7 differences between them of over 0.2 eV (0.61 on average) were 25% off, and 100% had the right sign. So rev-vdW-DF2 missed our pass mark (0.2 eV and 25%, with differences under 50% off and 85% right in sign). Trends between faces are barely tested. No measured case had a halogen, a precursor or a large ligand, or was on Mo or a compound.", "A random 75 early fragments were searched again, about three times as hard and from another seed. In rev-vdW-DF2 that found a state over 0.1 eV lower (3% of a mean formation energy) in 6 of them, by at most 0.8 eV. The larger ones among them had had about 50 to 65 starts on PET-MAD, where later ones have 112."], "first_starts_that_became_something_else_on_PET-MAD": {"CH2CHCCH*": 1, "cyclo[CCH(CH2)CH]*": 1}, "formation_energy_eV": {"reaction": "4 CH4(g) → CH2CHCHC* + 6 H2(g)", "rev-vdW-DF2": 4.42, "r²SCAN+rVV10": 4.95, "optB88-vdW": 4.37, "RPBE": 5.89, "range": "1.52 eV, 31% of their mean size (0.58 eV without RPBE)", "signs": "agree"}, "in_rev-vdW-DF2": {"bonded": "C to 2 Ru and 1 Si; C to 1 Ru (×2); C to 1 Si", "bonds_to_the_slab_Å": {"C1–Si(s)": [1.84], "C1–Ru(s)": [2.06, 2.17], "C2–Ru(s)": [2.23], "C4–Ru(s)": [2.48], "C6–Si(s)": [1.92]}, "own_bonds_Å": {"C1–C2": 1.42, "C2–H3": 1.1, "C2–C4": 1.41, "C4–H5": 1.09, "C4–C6": 1.5, "C6–H7": 1.1, "C6–H8": 1.1}, "bader_charge_e": -1.6, "bader_charges_e": {"C1": -1.02, "C2": -0.07, "H3": 0.04, "C4": -0.08, "H5": 0.04, "C6": -0.58, "H7": 0.04, "H8": 0.02}, "work_function_eV": {"clean": 5.14, "with_it": 4.53}, "d_band_centre_of_the_bonded_atoms_when_clean_eV": -1.33, "largest_move_of_a_slab_atom_Å": 0.64, "poses_and_their_eV_above_it_on_the_structures_mesh": [["C to 2 Ru and 1 Si; C to 1 Ru (×2); C to 1 Si", 0.0], ["C to 2 Ru and 1 Si; C to 1 Ru", 0.12], ["C to 2 Ru and 1 Si; C to 1 Ru", 0.15], ["C to 1 Ru and 2 Si; C to 1 Ru (×3)", 0.3]], "structure_Å": "C1 0.00 0.00 1.07; C2 -0.33 -1.01 2.02; H3 -1.36 -1.06 2.41; C4 0.56 -2.05 2.37; H5 0.11 -2.91 2.87; C6 2.04 -1.90 2.46; H7 2.33 -0.97 2.97; H8 2.51 -2.75 2.97; Si(s) -1.26 0.84 0.03; Ru(s) 1.62 0.49 -0.09; Ru(s) -0.08 -1.88 -0.02; Si(s) 2.56 -1.81 0.61"}, "run_times": ["a search for a fragment's poses with the learned potential PET-MAD (72 atoms): 432 s on 16 vCPUs (AMD EPYC).", "relaxations with a learned potential, and not DFT (72 atoms): 15 s on one shared H100.", "rev-vdW-DF2 relaxation of a slab, 6 runs (64 to 72 atoms): 22 to 219 s each on 16 vCPUs (AMD EPYC, Intel Xeon).", "rev-vdW-DF2 single point on a slab, with a search for lower electronic states, 3 runs (64 to 72 atoms): 13 to 885 s each on 16 vCPUs (AMD EPYC, Intel Xeon).", "r²SCAN+rVV10 single point on a slab, with a search for lower electronic states, 2 runs (64 to 72 atoms): 79 to 87 s each on 16 vCPUs (AMD EPYC).", "optB88-vdW single point on a slab, with a search for lower electronic states, 2 runs (64 to 72 atoms): 22 to 32 s each on 16 vCPUs (AMD EPYC).", "RPBE single point on a slab, with a search for lower electronic states, 2 runs (64 to 72 atoms): 19 to 34 s each on 16 vCPUs (AMD EPYC).", "rev-vdW-DF2 force constants of an adsorbate by finite differences in the DFT code, 2 runs (72 atoms): 225 to 229 s each on 16 vCPUs (AMD EPYC)."]}